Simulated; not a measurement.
{"formula": "MnInAlF6", "space_group": "P312", "property": "magnetic ground state among collinear orders", "method": {"name": "r²SCAN+U (U = 1.7 eV on Mn)", "program": "dft", "known_error": "On oxides and halides with a U in our tests, it told rightly whether a magnet has a net moment or is an antiferromagnet in 158 of 184, missed measured ordered moments by 0.3 μB on average, and gave an order to 10 of 11 that really have none. Its competing phases and elements may have used one too. Put on one zero, their energies agreed within 0.13 meV per atom in nine of ten, but about one magnetic run in fifty ended in another state."}, "notes": ["The moments are spins alone, and a site's is that within a sphere whose radius is about 0.4 of its atom's shortest bond.", "In our tests on five chlorides and bromides, the gap in r²SCAN with a U was up to 1.5 eV too narrow. We have tested no fluoride, whose gap may be several eV too narrow."], "caution": "Some of these results are doubtful; see the notes after them.", "values": {"magnetic_order": "ferromagnetic", "kind_of_order_is_decided_in_this_method": false, "net_moment_μB_per_formula_unit": 5.0, "magnetisation_T": 0.4, "site_moments_μB": {"Mn": 4.28}}, "structure": {"cell": {"a": 5.339, "c": 5.838}, "sites": [["Mn", "1a", 0, 0, 0], ["In", "1d", "1/3", "2/3", 0.5], ["Al", "1e", "2/3", "1/3", 0], ["F", "6l", 0.3758, 0.065, 0.8232]], "relaxed_in": "r²SCAN+U (U = 1.7 eV on Mn)", "starting_structure": "a calculated one from the Alexandria database"}, "ground_state": {"method": "r²SCAN+U", "program": "dft", "energy_above_hull_meV_per_atom": 50}, "notes_on_the_results": {"notes": ["The lowest orders that were compared lie within 1 meV per magnetic atom of each other, so in this method the crystal would order only below about 10 K, if at all, unless other pairs of spins couple more strongly.", "The magnetic order is undecided, since the lowest states are too close to rank with confidence. One of them has opposed spins and no net moment, and the values are for another.", "This is the lowest state found from four collinear starts. With the full k-points, and relaxed only where that promised a gain, the best other state, in which the share of Mn–Mn pairs that are opposed is none at 5.34 Å and all at 5.84 Å, lies within 0.1 meV per Mn of it. The gap depends on the order: in r²SCAN+U and on the same k-points, another state, with opposed spins and no net moment, has a gap that is 0.12 eV wider."]}}